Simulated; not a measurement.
{"formula": "LuNiC2", "space_group": "Amm2", "property": "sound speeds, the Debye temperature, and rough estimates of the thermal conductivity", "method": {"name": "Christoffel's equation for sound, starting from the crystal as relaxed in RPBE", "program": "dft", "run_in": "RPBE", "by_quantity": ["Debye temperature, longitudinal speed of sound, transverse speed of sound: RPBE, from the elastic constants"], "in_general": "The elastic constants, from strained cells in the ground state's own method, give the speeds and the Debye temperature. Cahill's model gives the conductivity of a glass, and Slack's formula a rough one for the crystal, with no scattering calculated and the anharmonicity guessed from Poisson's ratio. In our test on 51 measured crystals, with r²SCAN's elastic constants, Slack's was typically off by a factor of 2.6, either way. The ground state's own program gives the stresses. Our own scripts fit the elastic constants to them, and apply the published formulas."}, "values": {"longitudinal_sound_speed_of_a_polycrystal_in_km/s": 5.55, "shear_sound_speed_of_a_polycrystal_in_km/s": 3.22, "Debye_mean_of_the_sound_speeds_in_km/s": 3.53, "highest_sound_speed_in_any_direction_in_km/s": 6.57, "lowest_sound_speed_in_any_direction_in_km/s": 2.87, "acoustic_impedance_of_a_polycrystal_in_MRayl": 49.7, "Debye_temperature_from_the_elastic_constants_in_K": 460, "least_lattice_thermal_conductivity_at_300_K_by_Cahill's_model_in_W/(m_K)": 1.11, "lattice_thermal_conductivity_at_300_K_by_Slack's_formula_in_W/(m_K)": null}, "structure": {"cell": {"a": 3.519, "b": 4.52, "c": 6.002}, "sites": [["Lu", "2a", 0, 0, 0], ["Ni", "2b", 0.5, 0, 0.3887], ["C", "4e", 0.5, 0.1527, 0.7001]], "relaxed_in": "RPBE", "starting_structure": "a calculated one from the Materials Project"}, "notes_on_the_results": {"notes": ["Sound, from the elastic constants by the DFT code's RPBE: in a polycrystal 5.55 km/s lengthwise and 3.22 in shear, from a bulk modulus of 152 GPa, a shear modulus of 92.9 GPa and a density of 8.96 g/cm³. Its acoustic impedance is 49.7 MRayl.", "The three waves' speeds in km/s are 4.74, 2.97 and 2.87 along a; 6.53, 3.70 and 2.87 along b; 5.91, 3.70 and 2.97 along c. Over all directions they range from 2.87 to 6.57.", "Debye temperature: 460 K, from a mean speed of 3.53 km/s, which is over the single crystal's directions and weights the slowest waves most.", "Cahill's model gives 1.11 W/(m K) at 300 K for the conductivity that its lattice would have as a glass, which is roughly the least that it could have.", "In RPBE it is a metal, whose electrons carry and scatter heat, so Slack's estimate is left out."]}, "run_times": {"this_calculation": ["RPBE relaxation in a fixed cell for the elastic constants, 6 runs (4 atoms, 8,400 k-points): from 80 s (5 steps) to 3.2 min (6 steps) on 16 vCPUs (AMD EPYC), summing to 13 min."]}}